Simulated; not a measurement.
{"material": "Mo₂B on In₂AsP(001)", "family": "metallic compounds on III–V and II–VI semiconductors", "design": {"semiconductor": "In2AsP", "face": "(001)", "contact": "Mo2B"}, "name": "Mo₂B on In₂AsP(001)", "semiconductor": "In2AsP", "semiconductor_face": "(001)", "contact": "Mo2B", "contact_structure": "relaxed from COD 1511240", "contact_space_group": "I4/mcm", "spin": "none, so any magnetic order is left out", "terminating_element": null, "segregated_element": null, "method": "Periodic cells of alternating semiconductor and contact, each with two interfaces and its own orientation of the contact, which takes the strain. The learned potential PET-MAD chose each cell's endings and arrangement. Our DFT code then relaxed all but the semiconductor's middle in r²SCAN (PAW, 480 eV). A barrier joins r²SCAN's Fermi level to the bulk's HSE06 band edges through the electrostatic potential in that middle, with spin–orbit coupling in the valence edge. It and the interface energy are means of the cell's two interfaces. The interface energy is against the bulk semiconductor and the strained contact, whose strain energy is the learned potential's, at the chemical potentials given, which are in the middle of any range that is left free, and against the pure element for any added atoms. That with no reservoir has each cell at the potentials that favour it least, of those that the two crystals allow with the difference between the two mixed elements held as given. A relaxation has settled once its forces are under 0.12 eV/Å and the next step promises under 0.03 eV, or once they are under 0.35 eV/Å and two steps have gained under 0.03 eV.", "check_against_measurements": {"summary": "This method failed its comparison with measurements on such contacts. Against 47 published barriers of cleanly laid contacts on III–V crystals, nearly all pure metals and two on an antimony-covered face, it was 0.30 eV off (root mean square), and 0.19 eV too low on average. The difference between two contacts on one crystal was 0.22 eV off, which is worse than the 0.17 eV of predicting none, though the difference between two semiconductors under one metal did beat that. These compounds, the ordered alloys and interface energies are unchecked. So these values are this method's, and aren't known to be a real contact's.", "properties": {}}, "notes": ["arsenic's chemical potential is against its layers as r²SCAN relaxed them, which lie much further apart than in grey arsenic", "every interface is clean and at 0 K; the search lets the outer 3 to 4 Å of each crystal mix, which for a reactive metal can take up most or all of the contact, as that may be only 11 Å thick", "the search is short and can miss the lowest arrangement, and the barriers have no image lowering or band bending", "the k-mesh is shifted to leave out the zone's centre, so states at a band's very edge aren't sampled; a negative barrier means that the Fermi level lies in the band, and its size is rough", "VASP supplied the band edges' small steps from the k-mesh to the true extrema, and the spin–orbit shift", "the two mixed elements' chemical potentials differ as the energies of formation of InAs and InP do, or as nearly as the contact allows", "In₂AsP is an ordered crystal, which stands for the alloy with equal parts"], "caution": "Some of these results are doubtful; see the notes after them.", "electron_barrier_eV": 0.13, "hole_barrier_eV": 0.62, "hse06_band_gap_eV": 0.75, "interface_energy_J_per_m2": 1.36, "interface_energy_with_no_reservoir_J_per_m2": 1.8, "values_are": "means over the cells", "cells_without_a_result": 0, "barrier_standard_error_eV": 0.1, "barrier_standard_error_is": "from the 0.14 eV by which such a contact's cells usually scatter", "chemical_potentials_against_the_elements_eV": {"In": -0.37, "As": -0.39, "P": -0.37, "Mo": -0.25, "B": -0.49}, "cells": [{"contact_face": "(100)", "contact_strains_percent": [6.0, -3.0], "area_angstrom2": 108.3, "formula": "As32B32In54Mo79P32", "electron_barrier_eV": 0.05, "hole_barrier_eV": 0.7, "interface_energy_J_per_m2": 1.36, "rough_electron_barriers_at_the_semiconductors_upper_and_lower_faces_from_the_field_in_its_middle_eV": [0.14, -0.04], "k_mesh": [4, 2, 1], "largest_force_eV_per_angstrom": 0.077, "relaxation_settled": true, "thickest_mixed_layer_angstrom": 0.1, "contact_atoms": 111, "contact_atoms_over_3.6_angstrom_from_the_semiconductors": 72, "structure_from_the_learned_potential": {"lattice_angstrom": [[-4.247, 8.496, 0.0], [-8.495, -8.496, 0.0], [-0.344, 2.832, 41.75]], "species": ["Mo", "Mo", "Mo", "Mo", "Mo", "Mo", "Mo", "Mo", "B", "B", "B", "B", "B", "B", "B", "B", "Mo", "Mo", "Mo", "Mo", "Mo", "Mo", "Mo", "Mo", "Mo", "Mo", "Mo", "Mo", "Mo", "Mo", "Mo", "Mo", "P", "P", "P", "P", "P", "P", "P", "As", "In", "In", "In", "In", "In", "In", "As", "As", "As", "As", "As", "As", "In", "In", "In", "In", "In", "In", "P", "P", "P", "P", "P", "P", "In", "In", "In", "In", "In", "In", "As", "As", "As", "As", "As", "As", "In", "In", "In", "In", "In", "In", "P", "P", "P", "P", "P", "P", "In", "In", "In", "In", "In", "In", "As", "As", "As", "As", "As", "As", "In", "In", "In", "In", "In", "In", "P", "P", "P", "P", "P", "P", "In", "In", "In", "In", "In", "In", "As", "As", "As", "As", "As", "As", "In", "In", "In", "In", "In", "In", "P", "P", "P", "P", "P", "P", "In", "In", "In", "In", "In", "In", "As", "As", "As", "As", "As", "As", "P", "Mo", "Mo", "Mo", "Mo", "As", "Mo", "Mo", "Mo", "Mo", "Mo", "Mo", "Mo", "Mo", "Mo", "Mo", "Mo", "B", "B", "B", "B", "B", "B", "B", "B", "Mo", "Mo", "Mo", "Mo", "Mo", "Mo", "Mo", "Mo", "Mo", "Mo", "Mo", "Mo", "Mo", "Mo", "Mo", "Mo", "B", "B", "B", "B", "B", "B", "B", "B", "Mo", "Mo", "Mo", "Mo", "Mo", "Mo", "Mo", "Mo", "Mo", "Mo", "Mo", "Mo", "Mo", "Mo", "Mo", "Mo", "B", "B", "B", "B", "B", "B", "B", "B", "Mo", "Mo", "Mo", "Mo", "Mo", "Mo", "Mo", "Mo"], "cartesian_positions_angstrom": [[-9.202, -2.997, -17.696], [-5.99, 3.367, -17.668], [-11.328, 1.247, -17.668], [-3.85, -0.876, -17.663], [-1.397, 2.66, -17.585], [-6.748, 0.554, -17.588], [-3.526, 6.899, -17.565], [-4.632, -3.694, -17.566], [-7.806, -1.393, -16.729], [-7.001, -3.108, -16.721], [-5.679, -5.645, -16.715], [-2.445, 0.745, -16.702], [-9.077, 1.119, -16.704], [-3.796, 3.167, -16.684], [-1.63, -1.083, -16.666], [-4.604, 4.963, -16.66], [-6.934, 5.462, -15.835], [-10.133, -0.785, -15.83], [-7.996, -5.05, -15.831], [-4.829, 1.208, -15.837], [-2.389, 4.752, -15.796], [-7.733, 2.757, -15.775], [-5.628, -1.485, -15.761], [-8.72, -8.003, -15.724], [-5.511, -3.995, -14.993], [-2.137, 2.31, -14.99], [-7.627, 0.15, -14.943], [-8.331, -2.656, -14.879], [-4.307, 6.539, -14.87], [-10.382, 1.648, -14.87], [-2.939, -0.485, -14.874], [-5.026, 3.671, -14.768], [-10.562, -2.252, -13.92], [-8.418, -6.436, -13.808], [-6.588, 2.033, -13.775], [-4.152, -2.294, -13.782], [-3.893, 1.572, -13.585], [-6.062, 5.62, -13.551], [-8.777, 2.82, -13.491], [-6.645, -1.645, -13.326], [-4.277, 8.18, -12.492], [-8.451, -4.11, -12.404], [-8.82, 0.092, -12.345], [-4.054, 4.105, -12.162], [-4.319, -0.067, -11.644], [-4.179, -4.005, -11.561], [-10.787, -0.016, -10.629], [-10.462, -4.265, -10.587], [-1.966, -0.054, -10.542], [-6.523, -4.192, -10.475], [-6.641, 0.069, -10.472], [-6.138, 4.244, -10.375], [-2.108, 2.112, -8.982], [-10.617, -2.124, -9.001], [-6.382, -6.38, -8.988], [-6.398, -2.066, -8.929], [-6.373, 2.12, -8.885], [-2.099, -2.102, -8.905], [-8.495, -6.372, -7.501], [-8.495, -2.124, -7.501], [-8.495, 2.124, -7.501], [-4.247, -2.124, -7.501], [-4.247, 2.124, -7.501], [-4.247, 6.372, -7.501], [-8.495, -4.248, -6.048], [-8.495, 0.0, -6.048], [-4.247, -4.248, -6.048], [-4.247, 0.0, -6.048], [-4.247, 4.248, -6.048], [0.0, 0.0, -6.048], [-10.618, -4.248, -4.501], [-10.618, 0.0, -4.501], [-6.371, -4.248, -4.501], [-6.371, 0.0, -4.501], [-6.371, 4.248, -4.501], [-2.124, 0.0, -4.501], [-2.124, 2.124, -2.952], [-10.618, -2.124, -2.952], [-6.371, -6.372, -2.952], [-6.371, -2.124, -2.952], [-6.371, 2.124, -2.952], [-2.124, -2.124, -2.952], [-8.495, -6.372, -1.5], [-8.495, -2.124, -1.5], [-8.495, 2.124, -1.5], [-4.247, -2.124, -1.5], [-4.247, 2.124, -1.5], [-4.247, 6.372, -1.5], [-8.495, -4.248, -0.047], [-8.495, 0.0, -0.047], [-4.247, -4.248, -0.047], [-4.247, 0.0, -0.047], [-4.247, 4.248, -0.047], [0.0, 0.0, -0.047], [-10.618, -4.248, 1.5], [-10.618, 0.0, 1.5], [-6.371, -4.248, 1.5], [-6.371, 0.0, 1.5], [-6.371, 4.248, 1.5], [-2.124, 0.0, 1.5], [-2.124, 2.124, 3.048], [-10.618, -2.124, 3.048], [-6.371, -6.372, 3.048], [-6.371, -2.124, 3.048], [-6.371, 2.124, 3.048], [-2.124, -2.124, 3.048], [-8.495, -6.372, 4.501], [-8.495, -2.124, 4.501], [-8.495, 2.124, 4.501], [-4.247, -2.124, 4.501], [-4.247, 2.124, 4.501], [-4.247, 6.372, 4.501], [-8.495, -4.248, 5.954], [-8.495, 0.0, 5.954], [-4.247, -4.248, 5.954], [-4.247, 0.0, 5.954], [-4.247, 4.248, 5.954], [0.0, 0.0, 5.954], [-10.618, -4.248, 7.501], [-10.618, 0.0, 7.501], [-6.371, -4.248, 7.501], [-6.371, 0.0, 7.501], [-6.371, 4.248, 7.501], [-2.124, 0.0, 7.501], [-2.164, 2.121, 9.1], [-10.588, -2.169, 9.014], [-6.47, -6.352, 8.984], [-6.342, -2.109, 9.042], [-6.349, 2.131, 9.076], [-2.086, -2.111, 9.065], [-8.601, 2.116, 10.399], [-8.462, -2.21, 10.465], [-4.185, 6.254, 10.476], [-4.233, -1.971, 10.531], [-8.489, -6.345, 10.577], [-4.268, 2.111, 10.628], [-12.03, -0.072, 11.687], [-4.432, -4.202, 11.736], [-9.136, -0.053, 11.736], [-8.306, -4.223, 12.154], [-4.184, 4.232, 12.211], [-4.308, 0.092, 12.298], [-6.185, 6.219, 13.379], [-10.443, -2.992, 13.509], [-7.031, 3.15, 13.522], [-6.032, -3.071, 13.718], [-7.369, -0.236, 13.757], [-2.014, 1.874, 13.774], [-0.48, -0.496, 13.962], [-3.12, -0.186, 14.872], [-8.346, -2.314, 14.939], [-5.222, 4.134, 14.965], [-5.817, 1.313, 15.0], [-10.081, 2.056, 15.0], [-3.739, -3.042, 15.033], [-9.094, -5.0, 15.053], [-11.061, -0.868, 15.061], [-5.759, -1.262, 15.737], [-0.502, 0.948, 15.859], [-3.388, 2.349, 15.905], [-11.047, -3.329, 15.93], [-6.532, -4.168, 15.927], [-5.433, 6.569, 15.936], [-7.815, 3.004, 15.946], [-8.666, 0.194, 15.95], [-4.386, 0.355, 16.727], [-3.571, -1.414, 16.749], [-11.077, 0.763, 16.786], [-7.64, -5.989, 16.781], [-9.629, -1.761, 16.804], [-6.493, 4.656, 16.81], [-5.641, 2.861, 16.814], [-8.843, -3.494, 16.834], [-6.744, 0.922, 17.627], [-4.654, -3.349, 17.637], [-12.048, -1.189, 17.655], [-9.961, -5.425, 17.666], [-2.178, 0.221, 17.718], [-7.424, -1.903, 17.742], [-4.302, 4.48, 17.796], [-9.657, 2.331, 17.772], [-4.174, 1.947, 18.55], [-9.483, -0.17, 18.565], [-6.312, 6.221, 18.57], [-7.393, -4.411, 18.585], [-7.038, 3.387, 18.676], [-8.135, -7.231, 18.664], [-4.931, -0.878, 18.626], [-10.231, -2.984, 18.688], [-2.801, 3.557, 19.545], [-8.096, 1.439, 19.523], [-4.925, 7.816, 19.531], [-5.98, -2.818, 19.529], [-4.109, 6.068, 19.552], [-5.174, -4.578, 19.542], [-1.983, 1.793, 19.54], [-7.29, -0.314, 19.534], [-5.153, 4.113, 20.433], [-10.476, 1.983, 20.424], [-3.045, -0.139, 20.423], [-8.332, -2.255, 20.423], [-3.789, -2.969, 20.511], [-9.094, -5.097, 20.528], [-5.898, 1.279, 20.507], [-11.211, -0.842, 20.521], [-11.1, -3.349, 21.322], [-7.918, 3.023, 21.316], [-8.979, -7.604, 21.322], [-5.793, -1.22, 21.308], [-5.484, 6.565, 21.412], [-6.538, -4.061, 21.41], [-3.345, 2.307, 21.414], [-8.658, 0.197, 21.401], [-9.709, -1.748, 22.28], [-6.525, 4.624, 22.29], [-7.592, -6.003, 22.296], [-4.396, 0.372, 22.296], [-11.027, 0.738, 22.302], [-3.594, -1.379, 22.307], [-8.889, -3.51, 22.294], [-5.713, 2.866, 22.304], [-12.088, -1.215, 23.186], [-4.648, -3.318, 23.162], [-9.94, -5.461, 23.192], [-6.758, 0.932, 23.163], [-2.197, 0.204, 23.294], [-7.523, -1.902, 23.278], [-4.328, 4.455, 23.278], [-9.649, 2.347, 23.274]]}, "structure_relaxed_in_r2scan": {"lattice_angstrom": [[-4.247, 8.496, 0.0], [-8.495, -8.496, 0.0], [-0.372, 2.805, 41.744]], "species": ["Mo", "Mo", "Mo", "Mo", "Mo", "Mo", "Mo", "Mo", "B", "B", "B", "B", "B", "B", "B", "B", "Mo", "Mo", "Mo", "Mo", "Mo", "Mo", "Mo", "Mo", "Mo", "Mo", "Mo", "Mo", "Mo", "Mo", "Mo", "Mo", "P", "P", "P", "P", "P", "P", "P", "As", "In", "In", "In", "In", "In", "In", "As", "As", "As", "As", "As", "As", "In", "In", "In", "In", "In", "In", "P", "P", "P", "P", "P", "P", "In", "In", "In", "In", "In", "In", "As", "As", "As", "As", "As", "As", "In", "In", "In", "In", "In", "In", "P", "P", "P", "P", "P", "P", "In", "In", "In", "In", "In", "In", "As", "As", "As", "As", "As", "As", "In", "In", "In", "In", "In", "In", "P", "P", "P", "P", "P", "P", "In", "In", "In", "In", "In", "In", "As", "As", "As", "As", "As", "As", "In", "In", "In", "In", "In", "In", "P", "P", "P", "P", "P", "P", "In", "In", "In", "In", "In", "In", "As", "As", "As", "As", "As", "As", "P", "Mo", "Mo", "Mo", "Mo", "As", "Mo", "Mo", "Mo", "Mo", "Mo", "Mo", "Mo", "Mo", "Mo", "Mo", "Mo", "B", "B", "B", "B", "B", "B", "B", "B", "Mo", "Mo", "Mo", "Mo", "Mo", "Mo", "Mo", "Mo", "Mo", "Mo", "Mo", "Mo", "Mo", "Mo", "Mo", "Mo", "B", "B", "B", "B", "B", "B", "B", "B", "Mo", "Mo", "Mo", "Mo", "Mo", "Mo", "Mo", "Mo", "Mo", "Mo", "Mo", "Mo", "Mo", "Mo", "Mo", "Mo", "B", "B", "B", "B", "B", "B", "B", "B", "Mo", "Mo", "Mo", "Mo", "Mo", "Mo", "Mo", "Mo"], "cartesian_positions_angstrom": [[-9.186, -2.967, -17.699], [-5.97, 3.4, -17.664], [-11.321, 1.272, -17.667], [-3.818, -0.859, -17.677], [-1.386, 2.696, -17.6], [-6.735, 0.568, -17.583], [-3.508, 6.918, -17.565], [-4.609, -3.672, -17.548], [-7.803, -1.377, -16.732], [-6.996, -3.112, -16.743], [-5.689, -5.601, -16.718], [-2.432, 0.803, -16.724], [-9.102, 1.142, -16.716], [-3.777, 3.183, -16.698], [-1.617, -1.066, -16.691], [-4.577, 4.998, -16.651], [-6.952, 5.528, -15.823], [-10.143, -0.764, -15.808], [-8.005, -5.038, -15.802], [-4.868, 1.253, -15.842], [-2.359, 4.769, -15.796], [-7.739, 2.745, -15.778], [-5.578, -1.487, -15.807], [-8.718, -7.976, -15.718], [-5.527, -3.968, -14.959], [-2.146, 2.333, -14.998], [-7.656, 0.16, -14.988], [-8.299, -2.65, -14.905], [-4.34, 6.57, -14.907], [-10.375, 1.669, -14.875], [-2.918, -0.43, -14.911], [-5.007, 3.707, -14.771], [-10.572, -2.256, -13.884], [-8.428, -6.443, -13.781], [-6.568, 2.055, -13.776], [-4.08, -2.272, -13.76], [-3.886, 1.514, -13.572], [-6.033, 5.531, -13.521], [-8.784, 2.863, -13.499], [-6.61, -1.591, -13.372], [-4.417, 8.159, -12.502], [-8.318, -4.127, -12.435], [-8.948, 0.114, -12.415], [-3.971, 4.069, -12.162], [-4.448, -0.123, -11.682], [-4.062, -3.99, -11.586], [-10.873, -0.022, -10.632], [-10.378, -4.277, -10.606], [-2.082, -0.07, -10.564], [-6.422, -4.197, -10.492], [-6.741, 0.053, -10.478], [-6.057, 4.22, -10.36], [-2.106, 2.097, -8.997], [-10.616, -2.129, -9.02], [-6.382, -6.398, -9.0], [-6.4, -2.062, -8.936], [-6.377, 2.091, -8.886], [-2.099, -2.11, -8.908], [-8.495, -6.372, -7.501], [-8.495, -2.124, -7.501], [-8.495, 2.124, -7.501], [-4.247, -2.124, -7.501], [-4.247, 2.124, -7.501], [-4.247, 6.372, -7.501], [-8.495, -4.248, -6.048], [-8.495, 0.0, -6.048], [-4.247, -4.248, -6.048], [-4.247, 0.0, -6.048], [-4.247, 4.248, -6.048], [0.0, 0.0, -6.048], [-10.618, -4.248, -4.501], [-10.618, 0.0, -4.501], [-6.371, -4.248, -4.501], [-6.371, 0.0, -4.501], [-6.371, 4.248, -4.501], [-2.124, 0.0, -4.501], [-2.124, 2.124, -2.952], [-10.618, -2.124, -2.952], [-6.371, -6.372, -2.952], [-6.371, -2.124, -2.952], [-6.371, 2.124, -2.952], [-2.124, -2.124, -2.952], [-8.495, -6.372, -1.5], [-8.495, -2.124, -1.5], [-8.495, 2.124, -1.5], [-4.247, -2.124, -1.5], [-4.247, 2.124, -1.5], [-4.247, 6.372, -1.5], [-8.495, -4.248, -0.047], [-8.495, 0.0, -0.047], [-4.247, -4.248, -0.047], [-4.247, 0.0, -0.047], [-4.247, 4.248, -0.047], [0.0, 0.0, -0.047], [-10.618, -4.248, 1.5], [-10.618, 0.0, 1.5], [-6.371, -4.248, 1.5], [-6.371, 0.0, 1.5], [-6.371, 4.248, 1.5], [-2.124, 0.0, 1.5], [-2.124, 2.124, 3.048], [-10.618, -2.124, 3.048], [-6.371, -6.372, 3.048], [-6.371, -2.124, 3.048], [-6.371, 2.124, 3.048], [-2.124, -2.124, 3.048], [-8.495, -6.372, 4.501], [-8.495, -2.124, 4.501], [-8.495, 2.124, 4.501], [-4.247, -2.124, 4.501], [-4.247, 2.124, 4.501], [-4.247, 6.372, 4.501], [-8.495, -4.248, 5.954], [-8.495, 0.0, 5.954], [-4.247, -4.248, 5.954], [-4.247, 0.0, 5.954], [-4.247, 4.248, 5.954], [0.0, 0.0, 5.954], [-10.618, -4.248, 7.501], [-10.618, 0.0, 7.501], [-6.371, -4.248, 7.501], [-6.371, 0.0, 7.501], [-6.371, 4.248, 7.501], [-2.124, 0.0, 7.501], [-2.159, 2.123, 9.113], [-10.607, -2.174, 9.026], [-6.476, -6.349, 8.995], [-6.328, -2.11, 9.047], [-6.341, 2.13, 9.075], [-2.076, -2.108, 9.072], [-8.584, 2.124, 10.38], [-8.46, -2.208, 10.448], [-4.194, 6.248, 10.508], [-4.219, -1.942, 10.534], [-8.496, -6.332, 10.598], [-4.269, 2.109, 10.628], [-11.993, -0.067, 11.695], [-4.381, -4.186, 11.692], [-9.13, -0.054, 11.703], [-8.329, -4.188, 12.153], [-4.153, 4.188, 12.23], [-4.282, 0.099, 12.341], [-6.209, 6.241, 13.386], [-10.444, -3.013, 13.551], [-7.008, 3.177, 13.512], [-6.014, -3.096, 13.706], [-7.412, -0.208, 13.776], [-2.062, 1.914, 13.755], [-0.479, -0.493, 13.955], [-3.044, -0.213, 14.9], [-8.325, -2.308, 14.981], [-5.187, 4.134, 14.983], [-5.844, 1.327, 15.032], [-9.96, 2.135, 14.951], [-3.752, -3.055, 15.042], [-9.104, -5.021, 15.112], [-11.088, -0.941, 15.109], [-5.771, -1.264, 15.718], [-0.526, 0.949, 15.868], [-3.408, 2.359, 15.907], [-11.033, -3.315, 15.985], [-6.52, -4.182, 15.944], [-5.412, 6.534, 15.957], [-7.777, 3.021, 15.956], [-8.723, 0.21, 15.961], [-4.37, 0.342, 16.707], [-3.594, -1.427, 16.744], [-11.089, 0.738, 16.758], [-7.658, -5.97, 16.802], [-9.577, -1.741, 16.833], [-6.464, 4.655, 16.851], [-5.635, 2.878, 16.852], [-8.813, -3.484, 16.843], [-6.738, 0.912, 17.615], [-4.653, -3.355, 17.63], [-12.057, -1.198, 17.687], [-9.958, -5.422, 17.674], [-2.177, 0.217, 17.734], [-7.399, -1.901, 17.76], [-4.31, 4.485, 17.832], [-9.699, 2.318, 17.76], [-4.173, 1.942, 18.538], [-9.469, -0.177, 18.586], [-6.33, 6.237, 18.571], [-7.404, -4.408, 18.598], [-7.061, 3.371, 18.685], [-8.134, -7.23, 18.668], [-4.924, -0.872, 18.617], [-10.209, -2.985, 18.682], [-2.808, 3.566, 19.561], [-8.086, 1.441, 19.526], [-4.929, 7.826, 19.554], [-5.968, -2.812, 19.53], [-4.14, 6.055, 19.567], [-5.179, -4.593, 19.528], [-1.988, 1.783, 19.541], [-7.286, -0.328, 19.538], [-5.178, 4.114, 20.434], [-10.476, 1.979, 20.428], [-3.038, -0.142, 20.431], [-8.324, -2.256, 20.436], [-3.802, -2.971, 20.519], [-9.104, -5.103, 20.537], [-5.896, 1.266, 20.512], [-11.231, -0.849, 20.521], [-11.104, -3.349, 21.33], [-7.918, 3.023, 21.296], [-8.988, -7.602, 21.33], [-5.8, -1.214, 21.304], [-5.492, 6.554, 21.418], [-6.542, -4.063, 21.407], [-3.365, 2.303, 21.406], [-8.663, 0.208, 21.401], [-9.71, -1.73, 22.277], [-6.537, 4.63, 22.292], [-7.59, -6.0, 22.303], [-4.399, 0.37, 22.292], [-11.04, 0.724, 22.293], [-3.621, -1.395, 22.303], [-8.903, -3.52, 22.287], [-5.731, 2.848, 22.291], [-12.095, -1.214, 23.187], [-4.651, -3.338, 23.157], [-9.945, -5.457, 23.193], [-6.773, 0.925, 23.157], [-2.202, 0.195, 23.279], [-7.52, -1.917, 23.272], [-4.348, 4.445, 23.274], [-9.652, 2.334, 23.278]]}}, {"contact_face": "(211)", "contact_strains_percent": [4.9, 3.6], "area_angstrom2": 72.2, "formula": "As19B21In36Mo48P21", "electron_barrier_eV": 0.21, "hole_barrier_eV": 0.54, "interface_energy_J_per_m2": 1.36, "k_mesh": [4, 4, 1], "largest_force_eV_per_angstrom": 0.095, "relaxation_settled": true, "thickest_mixed_layer_angstrom": 0.6, "contact_atoms": 69, "contact_atoms_over_3.6_angstrom_from_the_semiconductors": 39, "structure_from_the_learned_potential": {"lattice_angstrom": [[-8.495, 0.0, 0.0], [-4.247, -8.496, 0.0], [-1.42, -3.046, 40.595]], "species": ["Mo", "Mo", "Mo", "Mo", "Mo", "Mo", "Mo", "Mo", "B", "B", "B", "Mo", "Mo", "P", "Mo", "Mo", "Mo", "Mo", "Mo", "B", "Mo", "P", "P", "P", "In", "In", "In", "In", "As", "As", "As", "As", "In", "In", "In", "In", "P", "P", "P", "P", "In", "In", "In", "In", "As", "As", "As", "As", "In", "In", "In", "In", "P", "P", "P", "P", "In", "In", "In", "In", "As", "As", "As", "As", "In", "In", "In", "In", "P", "P", "P", "P", "In", "In", "In", "In", "As", "As", "As", "As", "In", "In", "In", "In", "P", "P", "P", "P", "In", "In", "In", "In", "As", "As", "As", "P", "Mo", "Mo", "B", "Mo", "Mo", "Mo", "Mo", "Mo", "Mo", "B", "B", "B", "B", "Mo", "Mo", "Mo", "Mo", "Mo", "Mo", "Mo", "Mo", "B", "B", "B", "B", "Mo", "Mo", "Mo", "Mo", "Mo", "Mo", "Mo", "Mo", "B", "B", "B", "B", "Mo", "Mo", "Mo", "Mo", "Mo", "Mo", "Mo", "Mo", "B", "B", "B", "B"], "cartesian_positions_angstrom": [[-7.361, -6.21, -17.533], [-9.425, -1.948, -17.474], [-4.491, -7.484, -17.094], [-6.641, -3.243, -17.027], [-10.145, -7.49, -17.045], [-3.819, -3.269, -17.078], [-3.194, -0.35, -16.868], [-9.386, -4.546, -16.727], [-7.182, -0.978, -16.582], [-5.411, -5.244, -16.541], [-7.222, -4.957, -15.56], [-3.219, -5.539, -15.436], [-5.265, -1.218, -15.21], [-1.2, -0.69, -15.262], [-8.084, -2.547, -14.926], [-6.089, -6.845, -14.978], [-8.781, -6.855, -14.909], [-2.613, -2.594, -14.884], [-11.743, -8.173, -14.654], [-3.161, -0.248, -14.638], [-5.312, -4.039, -14.603], [-9.674, -4.564, -14.294], [-4.378, -6.21, -13.388], [-4.303, -2.318, -13.201], [-8.905, -8.245, -12.374], [-8.125, -3.535, -12.229], [-8.588, -0.294, -12.068], [-4.186, -4.358, -11.561], [-2.354, -0.045, -10.7], [-10.308, -4.215, -10.552], [-10.736, -8.476, -10.466], [-6.444, -4.279, -10.324], [-10.596, -6.329, -8.953], [-6.389, -6.54, -8.968], [-6.36, -2.079, -8.895], [-2.136, -2.092, -8.999], [-8.495, -6.372, -7.501], [-4.247, -6.372, -7.501], [-4.247, -2.124, -7.501], [-8.495, -2.124, -7.501], [-8.495, -4.248, -6.048], [-4.247, -4.248, -6.048], [-4.247, 0.0, -6.048], [0.0, 0.0, -6.048], [-10.618, -4.248, -4.501], [-6.371, -4.248, -4.501], [-6.371, 0.0, -4.501], [-2.124, 0.0, -4.501], [-10.618, -6.372, -2.952], [-6.371, -6.372, -2.952], [-6.371, -2.124, -2.952], [-2.124, -2.124, -2.952], [-8.495, -6.372, -1.5], [-4.247, -6.372, -1.5], [-4.247, -2.124, -1.5], [-8.495, -2.124, -1.5], [-8.495, -4.248, -0.047], [-4.247, -4.248, -0.047], [-4.247, 0.0, -0.047], [0.0, 0.0, -0.047], [-10.618, -4.248, 1.5], [-6.371, -4.248, 1.5], [-6.371, 0.0, 1.5], [-2.124, 0.0, 1.5], [-10.618, -6.372, 3.048], [-6.371, -6.372, 3.048], [-6.371, -2.124, 3.048], [-2.124, -2.124, 3.048], [-8.495, -6.372, 4.501], [-4.247, -6.372, 4.501], [-4.247, -2.124, 4.501], [-8.495, -2.124, 4.501], [-8.495, -4.248, 5.954], [-4.247, -4.248, 5.954], [-4.247, 0.0, 5.954], [0.0, 0.0, 5.954], [-10.618, -4.248, 7.501], [-6.371, -4.248, 7.501], [-6.371, 0.0, 7.501], [-2.124, 0.0, 7.501], [-10.653, -6.378, 9.063], [-6.468, -6.395, 9.028], [-6.395, -2.121, 9.047], [-1.991, -2.093, 9.06], [-4.189, -1.915, 10.394], [-4.354, -6.55, 10.457], [-8.531, -6.452, 10.556], [-8.435, -2.179, 10.634], [-4.266, -4.212, 11.408], [-8.525, -4.408, 12.135], [-8.818, -8.487, 12.212], [-7.968, -0.077, 12.236], [-6.107, -3.162, 13.113], [-11.244, -5.559, 13.206], [-1.989, -2.244, 13.48], [-6.124, -7.032, 14.174], [-10.486, -7.656, 14.528], [-4.022, -3.485, 14.551], [-8.215, -2.726, 14.595], [-7.017, -4.782, 14.863], [-0.557, -0.545, 14.892], [-9.698, -4.562, 14.906], [-3.483, -0.4, 14.92], [-6.254, -1.816, 15.299], [-4.061, -6.07, 15.391], [-8.676, -6.613, 15.554], [-2.23, -2.385, 15.646], [-4.007, -2.135, 16.418], [-10.343, -6.358, 16.43], [-6.422, -6.991, 16.646], [-8.509, -2.728, 16.777], [-5.66, -4.006, 17.001], [-11.99, -8.262, 17.027], [-9.167, -8.383, 17.033], [-2.817, -4.142, 17.088], [-2.078, -1.085, 17.488], [-8.456, -5.344, 17.487], [-6.53, -1.75, 17.649], [-4.48, -6.009, 17.671], [-8.354, -1.414, 18.633], [-6.23, -5.694, 18.592], [-4.334, -2.082, 18.786], [-10.705, -6.328, 18.793], [-7.155, -3.461, 19.202], [-5.045, -7.703, 19.208], [-7.825, -7.54, 19.216], [-9.977, -3.308, 19.22], [-6.396, -0.47, 19.624], [-4.298, -4.703, 19.583], [-8.787, -5.331, 19.82], [-2.432, -1.07, 19.828], [-10.601, -5.042, 20.748], [-4.176, -0.791, 20.722], [-6.567, -5.629, 20.972], [-8.691, -1.395, 20.954], [-9.386, -7.045, 21.346], [-3.009, -2.789, 21.336], [-5.83, -2.678, 21.364], [-3.671, -6.91, 21.342], [-8.681, -4.018, 21.724], [-6.517, -8.282, 21.759], [-6.748, -0.414, 21.96], [-4.46, -4.723, 21.877], [-8.52, -0.09, 22.874], [-6.737, -4.34, 23.05]]}, "structure_relaxed_in_r2scan": {"lattice_angstrom": [[-8.495, 0.0, 0.0], [-4.247, -8.496, 0.0], [-1.4, -3.103, 40.582]], "species": ["Mo", "Mo", "Mo", "Mo", "Mo", "Mo", "Mo", "Mo", "B", "B", "B", "Mo", "Mo", "P", "Mo", "Mo", "Mo", "Mo", "Mo", "B", "Mo", "P", "P", "P", "In", "In", "In", "In", "As", "As", "As", "As", "In", "In", "In", "In", "P", "P", "P", "P", "In", "In", "In", "In", "As", "As", "As", "As", "In", "In", "In", "In", "P", "P", "P", "P", "In", "In", "In", "In", "As", "As", "As", "As", "In", "In", "In", "In", "P", "P", "P", "P", "In", "In", "In", "In", "As", "As", "As", "As", "In", "In", "In", "In", "P", "P", "P", "P", "In", "In", "In", "In", "As", "As", "As", "P", "Mo", "Mo", "B", "Mo", "Mo", "Mo", "Mo", "Mo", "Mo", "B", "B", "B", "B", "Mo", "Mo", "Mo", "Mo", "Mo", "Mo", "Mo", "Mo", "B", "B", "B", "B", "Mo", "Mo", "Mo", "Mo", "Mo", "Mo", "Mo", "Mo", "B", "B", "B", "B", "Mo", "Mo", "Mo", "Mo", "Mo", "Mo", "Mo", "Mo", "B", "B", "B", "B"], "cartesian_positions_angstrom": [[-7.424, -6.114, -17.529], [-9.476, -1.86, -17.467], [-4.534, -7.447, -17.098], [-6.666, -3.19, -17.018], [-10.201, -7.449, -17.077], [-3.859, -3.186, -17.104], [-3.208, -0.295, -16.896], [-9.448, -4.49, -16.729], [-7.188, -0.938, -16.562], [-5.405, -5.179, -16.584], [-7.292, -4.876, -15.57], [-3.242, -5.491, -15.436], [-5.266, -1.152, -15.2], [-1.207, -0.632, -15.232], [-8.116, -2.542, -14.926], [-6.142, -6.768, -15.034], [-8.807, -6.83, -14.905], [-2.656, -2.541, -14.925], [-11.784, -8.057, -14.697], [-3.169, -0.181, -14.692], [-5.403, -4.026, -14.612], [-9.732, -4.529, -14.282], [-4.48, -6.159, -13.377], [-4.351, -2.311, -13.22], [-8.884, -8.194, -12.408], [-8.112, -3.571, -12.248], [-8.516, -0.291, -12.099], [-4.19, -4.315, -11.558], [-2.318, -0.048, -10.742], [-10.302, -4.236, -10.557], [-10.68, -8.484, -10.47], [-6.458, -4.301, -10.325], [-10.601, -6.344, -8.952], [-6.385, -6.566, -8.971], [-6.362, -2.092, -8.9], [-2.137, -2.092, -9.018], [-8.495, -6.372, -7.501], [-4.247, -6.372, -7.501], [-4.247, -2.124, -7.501], [-8.495, -2.124, -7.501], [-8.495, -4.248, -6.048], [-4.247, -4.248, -6.048], [-4.247, 0.0, -6.048], [0.0, 0.0, -6.048], [-10.618, -4.248, -4.501], [-6.371, -4.248, -4.501], [-6.371, 0.0, -4.501], [-2.124, 0.0, -4.501], [-10.618, -6.372, -2.952], [-6.371, -6.372, -2.952], [-6.371, -2.124, -2.952], [-2.124, -2.124, -2.952], [-8.495, -6.372, -1.5], [-4.247, -6.372, -1.5], [-4.247, -2.124, -1.5], [-8.495, -2.124, -1.5], [-8.495, -4.248, -0.047], [-4.247, -4.248, -0.047], [-4.247, 0.0, -0.047], [0.0, 0.0, -0.047], [-10.618, -4.248, 1.5], [-6.371, -4.248, 1.5], [-6.371, 0.0, 1.5], [-2.124, 0.0, 1.5], [-10.618, -6.372, 3.048], [-6.371, -6.372, 3.048], [-6.371, -2.124, 3.048], [-2.124, -2.124, 3.048], [-8.495, -6.372, 4.501], [-4.247, -6.372, 4.501], [-4.247, -2.124, 4.501], [-8.495, -2.124, 4.501], [-8.495, -4.248, 5.954], [-4.247, -4.248, 5.954], [-4.247, 0.0, 5.954], [0.0, 0.0, 5.954], [-10.618, -4.248, 7.501], [-6.371, -4.248, 7.501], [-6.371, 0.0, 7.501], [-2.124, 0.0, 7.501], [-10.631, -6.378, 9.078], [-6.454, -6.396, 9.044], [-6.383, -2.128, 9.054], [-1.995, -2.088, 9.06], [-4.184, -1.922, 10.392], [-4.332, -6.556, 10.466], [-8.512, -6.422, 10.583], [-8.428, -2.157, 10.641], [-4.218, -4.218, 11.438], [-8.488, -4.352, 12.145], [-8.785, -8.481, 12.236], [-7.962, -0.065, 12.244], [-6.07, -3.204, 13.125], [-11.115, -5.527, 13.179], [-2.236, -2.006, 13.379], [-6.074, -7.014, 14.178], [-10.468, -7.662, 14.527], [-3.989, -3.527, 14.553], [-8.243, -2.724, 14.625], [-7.036, -4.775, 14.899], [-0.523, -0.561, 14.904], [-9.674, -4.609, 14.986], [-3.445, -0.346, 14.925], [-6.257, -1.816, 15.292], [-4.032, -6.055, 15.39], [-8.68, -6.647, 15.584], [-2.284, -2.369, 15.597], [-4.045, -2.111, 16.394], [-10.355, -6.373, 16.443], [-6.427, -6.967, 16.639], [-8.561, -2.725, 16.766], [-5.685, -3.992, 17.012], [-12.017, -8.262, 17.056], [-9.245, -8.359, 17.064], [-2.849, -4.12, 17.077], [-2.115, -1.109, 17.472], [-8.456, -5.379, 17.509], [-6.587, -1.753, 17.636], [-4.495, -6.006, 17.654], [-8.372, -1.404, 18.641], [-6.255, -5.699, 18.602], [-4.357, -2.051, 18.772], [-10.744, -6.286, 18.783], [-7.186, -3.456, 19.202], [-5.079, -7.703, 19.203], [-7.858, -7.545, 19.215], [-9.981, -3.302, 19.217], [-6.42, -0.477, 19.605], [-4.335, -4.71, 19.576], [-8.809, -5.313, 19.811], [-2.437, -1.068, 19.8], [-10.644, -5.041, 20.743], [-4.23, -0.79, 20.72], [-6.584, -5.625, 20.971], [-8.714, -1.385, 20.942], [-9.413, -7.02, 21.326], [-3.056, -2.789, 21.294], [-5.86, -2.699, 21.361], [-3.696, -6.921, 21.337], [-8.717, -4.034, 21.73], [-6.565, -8.294, 21.73], [-6.763, -0.414, 21.933], [-4.474, -4.738, 21.838], [-8.581, -0.093, 22.876], [-6.779, -4.345, 23.053]]}}], "notes_on_the_results": {"notes": ["in cells 1 and 2 the two interfaces together are rich in the semiconductor's anions, as the search could choose among a face's endings and add atoms; a real contact with fewer to draw on could have another barrier", "at electron barriers under 0.10 eV the Fermi level is inside r²SCAN's own conduction band, whose electrons may hold the barrier up", "the search could add or remove atoms at the chemical potentials given, as if from a reservoir, and the interface energy includes what that gained; had the two crystals been their only source, with pure elements left over or the alloy's proportions shifted, the same cells would give 1.80 J/m², or less if those elements reacted in turn", "along (001) this ordered alloy is a stack of pure planes, and the search tried only three of each face's four endings, so which parent compound's layer meets the contact, and a surplus of up to a plane, may come from that limit or from only a slight preference"]}, "run_times": ["structure search with the learned potential PET-MAD, 2 runs (145 to 229 atoms): 600 to 1,189 s each on 16 vCPUs (AMD EPYC, Intel Xeon).", "r²SCAN relaxation in our DFT code (229 atoms): 1,041 s on 60 vCPUs (Intel Xeon).", "r²SCAN single point in our DFT code (229 atoms): 352 s on 60 vCPUs (AMD EPYC).", "r²SCAN relaxation in our DFT code (145 atoms): 326 s on 16 vCPUs (AMD EPYC).", "r²SCAN single point in our DFT code (145 atoms): 279 s on 16 vCPUs (AMD EPYC)."]}